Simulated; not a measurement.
{"formula": "Rb2K2Hg2O", "space_group": "C2/m", "property": "optical response and colour of a metal", "method": {"name": "r²SCAN", "program": "dft", "known_error": "In our tests on 21 metals, its reflectance near 633 nm missed the measured one by 4 percentage points in the median, but by 19 to 28 in copper, TiN and AuAl₂, and in an earlier test by 38 in VN."}, "notes": ["The spectrum is that of independent particles, without local fields or spin–orbit coupling. The free electrons' damping isn't calculated, but taken as 0.1 eV. The transitions between bands are smeared by 0.1 eV, and their lifetimes, which would smooth peaks and dips, are left out.", "A reflectance is a flat surface's at normal incidence, and the colour is that of its mirror reflection in daylight. They and ε are means over polarisations. The film is free-standing and has that mean ε, and the sunlight is AM1.5G. The sphere is far smaller than the wavelength, and a value for a range is a mean over photon energy. The dip is the lowest clear local minimum from 390 to 750 nm, and its place is only rough.", "Local fields would change ε most for light polarised perpendicular to its layers.", "The lowest plasmon is taken as the first energy at which ε₁ rises through zero with an ε₂ under 2, or under 5 if that zero is sharp. The strongest peak of energy loss can lie far higher."], "values": {"unscreened_plasma_energy_of_free_electrons_eV": 2.03, "least_unscreened_plasma_energy_over_polarisations_eV": 0.84, "polarisation_of_plasmon_and_onset": "in the direction in which the crystal conducts best", "lowest_plasmon_eV": 2.38, "interband_onset_eV": null, "width_of_clear_window_above_plasmon_eV": 0.0, "reflectance_percent": {"450 nm": 23, "550 nm": 25, "633 nm": 30, "650 nm": 31}, "permittivity_at_633_nm": {"ε1": 1.4, "ε2": 3.7}, "dip_in_reflectance": {"wavelength_nm": 390, "reflectance_percent": 12}, "interband_ε2": {"0.5 eV": 22, "0.75 eV": 9.7, "1 eV": 6.1, "1.25 eV": 3.8, "1.5 eV": 4.0, "2 eV": 3.7, "3 eV": 2.1, "5 eV": 2.3}, "colour_CIELAB": {"L*": 57, "a*": 7, "b*": 8, "C*": 10}, "sunlight_absorbed_by_an_opaque_piece_percent": 63, "daylight_through_a_10_nm_film_percent": 69, "width_of_hyperbolic_range_eV": 0.86, "absorption_of_a_small_sphere_in_water_um2_per_um3": {"400 to 700 nm": 28, "700 to 1350 nm": 19}, "mean_interband_ε2_from_800_to_2500_nm": 7.7}, "structure": {"cell": {"a": 16.389, "b": 4.216, "c": 7.225, "beta": 93.7}, "sites": [["Rb", "4i", 0.4698, 0, 0.2395], ["K", "4i", 0.1502, 0, 0.1112], ["Hg", "4i", 0.21, 0, 0.6053], ["O", "2a", 0, 0, 0]], "relaxed_in": "r²SCAN", "starting_structure": "a calculated one from the Alexandria database"}, "ground_state": {"method": "r²SCAN", "program": "dft", "energy_above_hull_meV_per_atom": 60, "magnetic_order": "none"}, "notes_on_the_results": {"notes": ["The free electrons' plasma energy is 2.03 eV (3.2 along b, 1.3 at 18° from c and 0.8 at 14° from a). The plasmon is given for light polarised in the direction in which the crystal conducts best. With the transitions between bands, the lowest plasmon lies at 2.38 eV, where that polarisation's ε₁ rises through zero and ε₂, with the free electrons' part, is 1.6.", "Up to 8 eV, the mean ε₂ of the transitions between bands has a local peak of 6.3 at 4.2 eV. For light polarised in the direction in which the crystal conducts best, the ε₂ of the transitions between bands is already over 1 at 0.3 eV, the lowest energy that is looked at, so no onset is given. But it falls under 1 higher up. Counting only energies below 5 eV, it stays there longest from 1.35 eV, and that stretch ends at 1.62 eV. It is over 1 at the plasmon, so no clear window, in which it would stay under 1, opens there.", "At 633 nm, by axis, ε is −1.6 + 1.8i along b, 2.5 + 3.1i at 13° from c and 3.2 + 6.3i at 17° from a. Depending on the polarisation, the reflectance runs from 16 to 45%, a contrast of 29 points.", "Between 0.5 and 5 eV, a small sphere of it in water absorbs with its most prominent peak at 4.52 eV, where its cross-section for each volume is 91 μm² per μm³ and ε is −3.5 + 2.7i for the polarisation that absorbs most. The sphere's plasmon needs ε₁ near −3.5 and a small ε₂.", "From 0.56 eV to 1.42 eV the crystal is hyperbolic: ε₁ is negative for one polarisation and positive for another, and in both larger in size than ε₂. The loss matters least at 1.08 eV, where ε is −16 + 3.3i along b and 6.8 + 4.5i along a. Its lower end is set by the positive ε₁, and just beyond it ε is 8.5 + 8.5i at 43° from c. Its upper end is set by the positive ε₁, and just beyond it ε is 6.0 + 6.0i at 8° from a."]}, "run_times": {"this_property": ["r²SCAN single point with independent-particle optics (7 atoms, 240 k-points, 120-point k-mesh for the optics, 109 bands, k·p interpolation between the k-points): 3.2 min on 4 vCPUs (Intel Xeon)."]}}